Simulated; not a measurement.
{"formula": "C14H14CdN2O5", "space_group": "P-1", "property": "band gap", "method": {"name": "HSE06, without phonons or spin–orbit coupling, but for the values that name the coupling", "program": "dft", "known_error": "In our tests on crystals other than halides to which it gave 4 to 6 eV, HSE06 missed 14 measured band gaps by 0.4 eV on average, nearly always too narrow, and 28 edges of absorption by as much, either way."}, "notes": ["Coordinates of k are in the reciprocal axes of the conventional cell."], "structure": {"cell": {"a": 7.168, "b": 8.075, "c": 12.643, "alpha": 111.23, "beta": 91.48, "gamma": 96.65}, "sites": [["N", "2i", 0.1544, 0.2989, 0.1402], ["N", "2i", 0.2824, 0.6648, 0.3842], ["H", "2i", 0.0506, 0.1819, 0.2515], ["H", "2i", 0.0969, 0.561, 0.4724], ["H", "2i", 0.1177, 0.2122, 0.5495], ["H", "2i", 0.167, 0.0092, 0.4483], ["H", "2i", 0.218, 0.5787, 0.9511], ["H", "2i", 0.212, 0.0561, 0.5962], ["H", "2i", 0.2663, 0.3936, 0.0212], ["H", "2i", 0.255, 0.0934, 0.801], ["H", "2i", 0.3154, 0.5614, 0.8357], ["H", "2i", 0.2939, 0.8412, 0.9577], ["H", "2i", 0.3608, 0.2026, 0.3558], ["H", "2i", 0.4324, -0.0261, 0.8272], ["H", "2i", 0.4714, 0.2124, 0.8722], ["H", "2i", 0.4878, 0.7732, 0.3075], ["Cd", "2i", 0.0497, 0.5712, 0.2337], ["C", "2i", 0.1209, 0.1598, 0.1735], ["C", "2i", 0.1352, 0.8419, 0.1533], ["C", "2i", 0.1717, 0.9924, 0.1111], ["C", "2i", 0.2167, 0.1134, 0.5302], ["C", "2i", 0.2391, 0.2768, 0.044], ["C", "2i", 0.2372, 0.6287, 0.4761], ["C", "2i", 0.2547, 0.9701, 0.0093], ["C", "2i", 0.2885, 0.1135, 0.9731], ["C", "2i", 0.3005, 0.6214, 0.6694], ["C", "2i", 0.3613, 0.6738, 0.5715], ["C", "2i", 0.368, 0.0964, 0.862], ["C", "2i", 0.4094, 0.2018, 0.5249], ["C", "2i", 0.4556, 0.747, 0.3839], ["C", "2i", 0.4602, 0.2394, 0.4294], ["O", "2i", 0.066, 0.8719, 0.2481], ["O", "2i", 0.1329, 0.5427, 0.6575], ["O", "2i", 0.1757, 0.6883, 0.0932], ["O", "2i", 0.2337, 0.4949, 0.8741], ["O", "2i", 0.4163, 0.6564, 0.7527]], "relaxed_in": "r²SCAN+rVV10", "starting_structure": "a measured one from the Crystallography Open Database"}, "values": {"band_gap_eV": 4.48, "gap_type": "indirect, but nearly direct", "valence_top_at": "zone-boundary point k = (0.5, 0, 0)", "conduction_bottom_at": "zone-boundary point k = (0, 0.5, −0.5)", "least_direct_gap_eV": 4.5, "least_direct_gap_at": "zone-boundary point k = (0, 0.5, −0.5)", "band_gap_with_spin_orbit_eV": 4.48}, "ground_state": {"method": "r²SCAN+rVV10", "program": "dft", "energy_above_hull_meV_per_atom": 149, "band_gap_eV": 3.54, "magnetic_order": "none"}, "notes_on_the_results": {"notes": ["Spin–orbit coupling doesn't change the gap in r²SCAN on this structure, and so is taken not to change HSE06's.", "The remaining notes are on the crystal's structure and ground state.", "Its volume ends 7% smaller than in the measured structure from which it began. The calculation leaves out thermal and zero-point expansion."]}, "run_times": {"this_property": ["HSE06 single point with band energies (72 atoms, 12 k-points, bands at 6 k-points): 39 s on 32 vCPUs (AMD EPYC).", "r²SCAN single point, 2 runs (72 atoms): 12 s (18 k-points) and 30 s (72 k-points) on 16 vCPUs (AMD EPYC).", "r²SCAN single point with band energies, 3 runs (72 atoms, 18 k-points): from 20 s (bands at 24 k-points) to 42 s (bands at 94 k-points) on 16 vCPUs (AMD EPYC), summing to 85 s.", "r²SCAN+SOC single point with band energies (72 atoms, 18 k-points, with a search for the band edges over many further k-points): 48 s on 16 vCPUs (AMD EPYC).", "Together these used 67 vCPU-minutes.", "Of these, the runs added for a study of the band edges with spin–orbit coupling (methods run: r²SCAN, r²SCAN+SOC) used 47 vCPU-minutes.", "A calculation may also rest on runs that weren't added for it."]}}